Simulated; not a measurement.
{"formula": "Ni2RhZnN", "space_group": "P4/mmm", "property": "relaxed structure and formation energy", "method": {"name": "r²SCAN", "program": "dft", "known_error": "On compounds other than oxides and halides in our tests, it missed measured formation enthalpies by 0.06 eV per atom and volumes by 1.6% on average. Its competing phases and elements may have used any of our builds. Put on one zero, their energies agreed within 0.13 meV per atom in nine of ten, but about one magnetic run in fifty ended in another state."}, "notes": ["A learned potential took the relaxation's first steps, and DFT finished it. No distortion of lower symmetry was looked for, except any that an order of spins or orbitals brings, so the crystal may be unstable against one.", "The hull is built from a list of measured and predicted phases of these elements, in the same method. Most of those were relaxed by a learned potential and then loosely by DFT, which in a few left the potential's cell as it was.", "In our tests the cohesive energies of 22 transition metals missed by 0.4 eV per atom on average, and a compound carries its elements' errors in proportion.", "The states at the Fermi level are averaged over about 0.1 eV.", "Our list of phases has no other structure of this formula, so none was compared."], "values": {"formation_energy_eV_per_atom": -0.121, "energy_above_hull_meV_per_atom": 56, "cohesive_energy_eV_per_atom": 4.32, "band_gap_eV": 0.0, "states_at_fermi_level_per_eV_per_atom": 0.76, "unenhanced_sommerfeld_coefficient_mJ_per_K2_per_mol_of_atoms": 1.8, "density_g_per_cm3": 8.89, "volume_Å3_per_atom": 11.19, "magnetic_order": "none", "dimensions_of_bonding": 3, "is_polar": false, "nearest_neighbours_Å": {"Ni–N": 1.86, "Rh–N": 2.02, "Rh–Zn": 2.63}, "neighbours": {"Ni": "2 N at 1.86 Å (180° apart), 4 Ni at 2.63 Å, 4 Rh at 2.75 Å and 4 Zn at 2.75 Å", "Rh": "2 N at 2.02 Å (180° apart), 4 Zn at 2.63 Å and 8 Ni at 2.75 Å", "Zn": "4 Rh at 2.63 Å and 8 Ni at 2.75 Å [cuboctahedron]", "N": "4 Ni at 1.86 Å and 2 Rh at 2.02 Å [NNi₄Rh₂ octahedron]"}, "shortest_distances_of_other_pairs_Å": {"Rh–Rh": 3.72, "Zn–Zn": 3.72}, "lowest_mixture_of_other_formulas": [{"formula": "RhZn", "space_group": "Pm-3m", "share_of_atoms": 0.4, "formation_energy_eV_per_atom": -0.436, "structure_is_from": "the Materials Project"}, {"formula": "Ni", "share_of_atoms": 0.4}, {"formula": "N2", "space_group": "Pa-3", "share_of_atoms": 0.2, "formation_energy_eV_per_atom": -0.016, "structure_is_from": "the Materials Project"}], "energy_above_that_mixture_meV_per_atom": 56}, "structure": {"cell": {"a": 3.718, "c": 4.047}, "sites": [["Ni", "2e", 0, 0.5, 0.5], ["Rh", "1a", 0, 0, 0], ["Zn", "1c", 0.5, 0.5, 0], ["N", "1b", 0, 0, 0.5]], "relaxed_in": "r²SCAN", "before_relaxation": {"source": "a calculated one from the Alexandria database", "space_group": "P4/mmm", "cell": {"a": 3.756, "c": 4.095}, "sites": [["Ni", "2e", 0, 0.5, 0.5], ["Rh", "1a", 0, 0, 0], ["Zn", "1c", 0.5, 0.5, 0], ["N", "1b", 0, 0, 0.5]]}}, "notes_on_the_results": {"notes": ["The formation energy is relative to ferromagnetic fcc Ni, fcc Rh, hcp Zn and N₂ molecules.", "No lower state came from starting with parallel or opposed spins. The first, coarse run had moments, which died in the relaxation."]}, "run_times": {"relaxation_and_ground_state": ["The learned potential PET-OMat, first guess at the structure, which DFT may not use (5 atoms): 10 s on 4 vCPUs (Intel Xeon).", "r²SCAN single point, 12 runs: from 6 s (5 atoms, 588 k-points, light settings) to 20 s (10 atoms, 320 k-points, spin-polarised, light settings) on 4 vCPUs, summing to 2.3 min.", "r²SCAN relaxation, 2 runs (5 atoms, 686 k-points, spin-polarised, 5 steps): 18 to 25 s each on 4 vCPUs.", "r²SCAN single point with band energies (5 atoms, 768 k-points, bands at 342 k-points): 10 s on 4 vCPUs (AMD EPYC).", "Together these used 14 vCPU-minutes."]}}